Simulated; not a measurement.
{"formula": "ZnBeO2", "space_group": "I-42d", "property": "second-order optical susceptibility", "method": {"name": "r²SCAN perturbation theory to third order, for the electrons at low frequency with the ions held", "program": "The DFT code, with our own scripts for the figures over directions", "known_error": "In our tests on 17 crystals with gaps over 1.5 eV in r²SCAN, a main entry was typically 15% from the one measured with infrared light and at worst 3 times it, in NaNO₂, and small entries were far rougher."}, "notes": ["The response has local fields but no excitons, and keeps r²SCAN's own gap, which is about 3.4 eV on its k-mesh, though a mesh can miss the band edges.", "d is half of χ⁽²⁾, in Voigt's notation with x, y and z along a, b and c. Symmetry, and Kleinman's at low frequency, gives the entries that aren't listed, and all change sign in the inverted crystal.", "A powder's d is Kurtz and Perry's root mean square over orientations, which ignores phase matching. The largest d is a size, without its sign.", "Miller's ratio is the powder's d over the cube of the mean linear susceptibility.", "r²SCAN can make the gap of an oxide of Zn far too narrow and the electrons' response too large, as in our tests it made ZnO's d₃₃ three times what Zu et al. (arXiv:2304.14532) measured.", "The remaining notes are on the crystal's structure and ground state.", "The gap in r²SCAN is typically 20 to 30% too narrow, by our tests."], "structure": {"cell": {"a": 4.256, "c": 7.915}, "sites": [["Zn", "4a", 0, 0, 0], ["Be", "4b", 0, 0, 0.5], ["O", "8d", 0.312, 0.25, 0.125]], "relaxed_in": "r²SCAN", "starting_structure": "a calculated one from the Materials Project"}, "values": {"powder_d_pm_per_V": 0.94, "largest_d_with_pump_and_harmonic_polarised_alike_pm_per_V": 1.28, "light_polarised_for_that_d": "at θ = 55° from z and φ = 45° from x", "d_pm_per_V": {"d14": -1.11}, "refractive_indices_for_light_polarised": {"across c": 1.896, "along c": 1.877}, "miller_ratio_pm_per_V": 0.055}, "ground_state": {"method": "r²SCAN", "program": "dft", "energy_above_hull_meV_per_atom": 43, "magnetic_order": "none"}, "run_times": {"this_property": ["r²SCAN DFPT Raman tensors and χ⁽²⁾ with their ground state (8 atoms, 4×4×4 k-mesh, 6×6×6 k-mesh for the density and further k-points of its own for the field's response): 17 s on 16 vCPUs (AMD EPYC)."]}}